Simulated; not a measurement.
{"formula": "Tl2HfCl2F4", "space_group": "C2/m", "property": "relaxed structure and formation energy", "method": {"name": "r²SCAN+rVV10", "program": "our DFT code"}, "notes": ["A learned potential took the relaxation's first steps, and DFT finished it. No distortion of lower symmetry was looked for, except any that an order of spins or orbitals brings, so the crystal may be unstable against one.", "The values with spin–orbit coupling rest on a further run, with no atom moved. All the others leave it out. In our tests on six compounds, our DFT code and VASP differed by 0.01 eV per atom on average in the coupling's effect on the formation energy.", "The hull is built from a list of measured and predicted phases of these elements, in the same method. Most of those were relaxed by a learned potential and then loosely by DFT, which in a few left the potential's cell as it was.", "In our tests the cohesive energies of 22 transition metals missed by 0.4 eV per atom on average, and a compound carries its elements' errors in proportion.", "Without spin–orbit coupling, which lowers free atoms of Tl, Pb, Bi and Po, the cohesive energy is too high.", "The formation energy is relative to hcp Tl, hcp Hf, Cl₂ molecules and F₂ molecules.", "Our list of phases has no other structure of this formula, so none was compared.", "The gap of a halide in r²SCAN+rVV10 is typically 25 to 35% too narrow, by our tests.", "With spin–orbit coupling a gap in r²SCAN+rVV10 is usually too narrow, so it needn't be nearer the real one than the gap without."], "structure": {"cell": {"a": 11.737, "b": 6.212, "c": 5.15, "beta": 94.54}, "sites": [["Tl", "4i", 0.3585, 0, 0.3446], ["Hf", "2a", 0, 0, 0], ["Cl", "4i", 0.189, 0, 0.8101], ["F", "8j", 0.0558, 0.2311, 0.2443]], "relaxed_in": "r²SCAN+rVV10", "before_relaxation": {"source": "a calculated one from the Alexandria database", "space_group": "C2/m", "cell": {"a": 12.585, "b": 6.205, "c": 5.38, "beta": 93.91}, "sites": [["Tl", "4i", 0.3586, 0, 0.3689], ["Hf", "2a", 0, 0, 0], ["Cl", "4i", 0.1834, 0, 0.8412], ["F", "8j", 0.0444, 0.2319, 0.2421]]}}, "values": {"formation_energy_eV_per_atom": -2.724, "energy_above_hull_meV_per_atom": 104, "cohesive_energy_eV_per_atom": 4.68, "band_gap_eV": 4.58, "gap_is_direct": false, "least_direct_gap_eV": 4.87, "density_g_per_cm3": 6.51, "volume_Å3_per_atom": 20.8, "magnetic_order": "none", "formation_energy_with_spin_orbit_eV_per_atom": -2.679, "band_gap_with_spin_orbit_eV": 4.31, "least_direct_gap_with_spin_orbit_eV": 4.59, "dimensions_of_bonding": 3, "is_polar": false, "nearest_neighbours_Å": {"Hf–F": 1.99, "Hf–Cl": 2.49, "Tl–F": 2.82}, "neighbours": {"Tl": "4 F (2 at 2.82 and 2 at 2.93 Å) and 4 Cl (1 at 3.23, 2 at 3.24 and 1 at 3.27 Å)", "Hf": "4 F at 1.99 Å and 2 Cl at 2.49 Å [HfF₄Cl₂ octahedron]", "Cl": "1 Hf at 2.49 Å and 4 Tl (1 at 3.23, 2 at 3.24 and 1 at 3.27 Å)", "F": "1 Hf at 1.99 Å and 2 Tl at 2.82 and 2.93 Å"}, "shortest_distances_of_other_pairs_Å": {"Tl–Tl": 3.57}, "lowest_mixture_of_other_formulas": [{"formula": "HfF4", "space_group": "P2_1/c", "share_of_atoms": 0.556, "formation_energy_eV_per_atom": -4.119, "structure_is_by_analogy": true}, {"formula": "TlCl", "space_group": "Pm-3m", "share_of_atoms": 0.444, "formation_energy_eV_per_atom": -1.214, "structure_is_from": "the Materials Project"}], "energy_above_that_mixture_meV_per_atom": 104}, "notes_on_the_results": {"notes": ["Through its 4 Cl and 4 F, Tl shares a face with 1 Tl, edges with 4 Tl and 2 Hf, and corners with 4 Tl and 4 Hf. Through its 2 Cl and 4 F, Hf shares edges with 4 Tl, and corners with 8 Tl.", "The HfF₄ in the mixture lies 9 meV per atom below a measured form, which is in space group C2/c (COD 1539700).", "No moments survive from a start with parallel spins.", "The band gap is indirect, from the zone-boundary point k = (0.5, 0.5, −0.5) to the zone-boundary point k = (1, 0, 0). The least direct gap lies at a point near k = (0, 0.54, 0). Here k is in the reciprocal axes of the conventional cell."], "on_the_method": {"known_error": "On compounds with a large volume per atom in our tests, it missed measured formation enthalpies by 0.06 eV per atom and volumes by 1.7% on average. Its competing phases and elements may have used any of our builds. Put on one zero, their energies agreed within 0.13 meV per atom in nine of ten, but about one magnetic run in fifty ended in another state."}}, "run_times": {"relaxation_and_ground_state": ["The learned potential PET-MAD, first guess at the structure, which DFT may not use (9 atoms): 13 s on 4 vCPUs (AMD EPYC).", "Our DFT code, r²SCAN+rVV10 single point, 2 runs (9 atoms): 4 s (32 k-points) and 6 s (48 k-points, spin-polarised) on 4 vCPUs (AMD EPYC).", "Our DFT code, r²SCAN+rVV10 relaxation (9 atoms, 48 k-points, 9 steps): 15 s on 4 vCPUs (AMD EPYC).", "Our DFT code, r²SCAN+rVV10 relaxation (9 atoms, 192 k-points, 2 steps): 4 s on 16 vCPUs (AMD EPYC).", "Our DFT code, r²SCAN+rVV10 single point with band energies (9 atoms, 48 k-points, bands at 106 k-points): 4 s on 16 vCPUs (AMD EPYC).", "Our DFT code, r²SCAN+rVV10 single point with band energies (9 atoms, 48 k-points, bands at 22 k-points): 6 s on 4 vCPUs (AMD EPYC).", "Our DFT code, r²SCAN+rVV10+SOC single point with band energies, 2 runs (9 atoms, 32 k-points): 7 s (bands at 11 k-points) and 16 s (with a search for the band edges over many further k-points) on 16 vCPUs (Intel Xeon).", "Together these used 11 vCPU-minutes."]}}